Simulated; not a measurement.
{"formula": "Ca2CuAu3Al4", "space_group": "P-4m2", "property": "relaxed structure and formation energy", "method": {"name": "r²SCAN", "program": "our DFT code", "known_error": "On alloys and other crystals with few anions or none in our tests, it missed measured formation enthalpies by 0.05 eV per atom and volumes by 1.5% on average. Its competing phases and elements may have used any of our builds. Put on one zero, their energies agreed within 0.13 meV per atom in nine of ten, but about one magnetic run in fifty ended in another state."}, "notes": ["A learned potential took the relaxation's first steps, and DFT finished it. No distortion of lower symmetry was looked for, except any that an order of spins or orbitals brings, so the crystal may be unstable against one.", "The values with spin–orbit coupling rest on a further run, with no atom moved. All the others leave it out. In our tests on six compounds, our DFT code and VASP differed by 0.01 eV per atom on average in the coupling's effect on the formation energy.", "The hull is built from a list of measured and predicted phases of these elements, in the same method. Most of those were relaxed by a learned potential and then loosely by DFT, which in a few left the potential's cell as it was.", "In our tests the cohesive energies of 22 transition metals missed by 0.4 eV per atom on average, and a compound carries its elements' errors in proportion.", "The states at the Fermi level are averaged over about 0.1 eV.", "A label such as Au1 counts that element's sites, in the structure's order.", "The formation energy is relative to fcc Ca, fcc Cu, fcc Au and fcc Al.", "Our list of phases has no other structure of this formula, so none was compared."], "structure": {"cell": {"a": 4.298, "c": 10.582}, "sites": [["Ca", "2g", 0, 0.5, 0.2454], ["Cu", "1a", 0, 0, 0], ["Au", "1b", 0.5, 0.5, 0], ["Au", "2g", 0, 0.5, 0.6375], ["Al", "1c", 0.5, 0.5, 0.5], ["Al", "1d", 0, 0, 0.5], ["Al", "2g", 0, 0.5, 0.8764]], "relaxed_in": "r²SCAN", "before_relaxation": {"source": "a calculated one from the Alexandria database", "space_group": "P-4m2", "cell": {"a": 4.319, "c": 10.751}, "sites": [["Ca", "2g", 0, 0.5, 0.2454], ["Cu", "1a", 0, 0, 0], ["Au", "1b", 0.5, 0.5, 0], ["Au", "2g", 0, 0.5, 0.6387], ["Al", "1c", 0.5, 0.5, 0.5], ["Al", "1d", 0, 0, 0.5], ["Al", "2g", 0, 0.5, 0.8759]]}}, "values": {"formation_energy_eV_per_atom": -0.601, "energy_above_hull_meV_per_atom": 33, "cohesive_energy_eV_per_atom": 3.87, "band_gap_eV": 0.0, "states_at_fermi_level_per_eV_per_atom": 0.4, "unenhanced_sommerfeld_coefficient_mJ_per_K2_per_mol_of_atoms": 0.95, "density_g_per_cm3": 7.16, "volume_Å3_per_atom": 19.54, "magnetic_order": "none", "formation_energy_with_spin_orbit_eV_per_atom": -0.627, "band_gap_with_spin_orbit_eV": 0.0, "states_at_fermi_level_with_spin_orbit_per_eV_per_atom": 0.41, "dimensions_of_bonding": 3, "is_polar": false, "nearest_neighbours_Å": {"Au–Al": 2.52, "Cu–Al": 2.52, "Ca–Au": 3.28}, "neighbours": {"Ca": "6 Au (4 at 3.28 and 2 at 3.37 Å), 8 Al (4 at 3.30 and 4 at 3.45 Å) and 2 Cu at 3.37 Å", "Cu": "4 Al at 2.52 Å, 4 Au at 3.04 Å and 4 Ca at 3.37 Å [distorted cuboctahedron]", "Au1": "4 Al at 2.52 Å, 4 Cu at 3.04 Å and 4 Ca at 3.37 Å [distorted cuboctahedron]", "Au2": "5 Al (1 at 2.53 and 4 at 2.60 Å) and 4 Ca at 3.28 Å", "Al1 and Al2": "4 Au at 2.60 Å, 4 Al at 3.04 Å and 4 Ca at 3.45 Å [distorted cuboctahedron]", "Al3": "2 Cu at 2.52 Å, 3 Au (2 at 2.52 and 1 at 2.53 Å) and 4 Ca at 3.30 Å"}, "lowest_mixture_of_other_formulas": [{"formula": "Ca3Au4Al4", "space_group": "Immm", "share_of_atoms": 0.554, "formation_energy_eV_per_atom": -0.736, "structure_is_from": "Alexandria"}, {"formula": "Ca4Au9Al13", "space_group": "P-6m2", "share_of_atoms": 0.284, "formation_energy_eV_per_atom": -0.639, "structure_is_by_analogy": true}, {"formula": "Cu9Al4", "space_group": "P-43m", "share_of_atoms": 0.101, "formation_energy_eV_per_atom": -0.23, "structure_is_from": "the Materials Project"}, {"formula": "CaCu6Al5", "space_group": "Fddd", "share_of_atoms": 0.061, "formation_energy_eV_per_atom": -0.342, "structure_is_by_analogy": true}], "energy_above_that_mixture_meV_per_atom": 33}, "notes_on_the_results": {"notes": ["No lower state came from starting with parallel spins."]}, "run_times": {"relaxation_and_ground_state": ["The learned potential PET-MAD, first guess at the structure, which DFT may not use (10 atoms): 19 s on 4 vCPUs (Intel Xeon).", "Our DFT code, r²SCAN single point, 5 runs (10 atoms): from 13 s (192 k-points, light settings) to 25 s (432 k-points) on 4 vCPUs (AMD EPYC), summing to 1.7 min.", "Our DFT code, r²SCAN relaxation (10 atoms, 196 k-points, 9 steps): 42 s on 4 vCPUs (AMD EPYC).", "Our DFT code, r²SCAN single point with band energies (10 atoms, 256 k-points, bands at 115 k-points): 16 s on 16 vCPUs (AMD EPYC).", "Our DFT code, r²SCAN single point with density of states (10 atoms, 147 k-points, 1,176-point k-mesh for the density of states): 11 s on 16 vCPUs (AMD EPYC).", "Our DFT code, r²SCAN+SOC single point with density of states (10 atoms, 147 k-points, 1,176-point k-mesh for the density of states): 43 s on 16 vCPUs (AMD EPYC).", "Together these used 29 vCPU-minutes."]}}